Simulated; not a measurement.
{"formula": "Bi4Ge3O12", "space_group": "I-43d", "property": "the elastic constants, and the bulk, shear and Young's moduli", "method": {"name": "small strains, starting from the crystal as relaxed in RPBE", "program": "our DFT code", "run_in": "RPBE", "as_run": ["Our DFT code strained the relaxed crystal, in RPBE."], "in_general": "The cell is strained slightly along each independent direction, its atoms are relaxed, and the elastic constants are read from the stresses, in the ground state's own method and magnetic order. The moduli are Hill's means for a dense polycrystal at 0 K. They say how a perfect crystal gives at first, and nothing of when it yields or breaks. Our DFT code, VASP or ABINIT gives the forces and stresses, and our own scripts fit the constants to them. Outside our DFT code they also relax the atoms, and they correct VASP's stress for its cutoff."}, "notes": ["Our DFT code strained the relaxed crystal, in RPBE."], "values": {"bulk_modulus_in_GPa": 33, "shear_modulus_in_GPa": 34, "Young's_modulus_in_GPa": 77}, "structure": {"cell": {"a": 10.908}, "sites": [["Bi", "16c", 0.0932, 0.0932, 0.0932], ["Ge", "12a", 0.375, 0, 0.25], ["O", "48e", 0.0401, 0.1223, 0.681]], "relaxed_in": "RPBE", "starting_structure": "a measured one from the Crystallography Open Database"}, "notes_on_the_results": {"notes": ["Elastic constants in GPa (atoms relaxed under strains of about 1%): C₁₁ = 78.8, C₁₂ = 10.5, C₄₄ = 34.7.", "A polycrystal, by Hill's mean: bulk modulus 33.3 GPa, shear modulus 34.5 GPa, Young's modulus 76.8 GPa, Poisson's ratio 0.11."]}, "run_times": {"this_calculation": ["Our DFT code, RPBE relaxation in a fixed cell for the elastic constants, 3 runs (38 atoms, 3×3×3 k-mesh): from 5 s (1 step) to 60 s (7 steps) on 16 vCPUs (AMD EPYC), summing to 2.0 min."]}}